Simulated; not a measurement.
{"formula": "CdPtF6", "space_group": "R-3", "property": "relaxed structure and formation energy", "method": {"name": "r²SCAN", "program": "our DFT code", "known_error": "On oxides and halides in our tests, it missed measured formation enthalpies by 0.07 eV per atom and volumes by 1% on average. Its competing phases and elements may have used one too. Put on one zero, their energies agreed within 0.13 meV per atom in nine of ten, but about one magnetic run in fifty ended in another state."}, "notes": ["The values with spin–orbit coupling rest on a further run, with no atom moved. All the others leave it out. In our tests on six compounds, our DFT code and VASP differed by 0.01 eV per atom on average in the coupling's effect on the formation energy.", "The hull is built from a list of measured and predicted phases of these elements, in the same method. Most of those were relaxed by a learned potential and then loosely by DFT, which in a few left the potential's cell as it was.", "In our tests the cohesive energies of 22 transition metals missed by 0.4 eV per atom on average, and a compound carries its elements' errors in proportion.", "The formation energy is relative to hcp Cd, fcc Pt and F₂ molecules.", "Our list of phases has no other structure of this formula, so none was compared.", "In our tests on compounds of Rh, Ir, Pd, Pt or Au with oxygen or a halogen, the gap in r²SCAN was typically 30 to 50% narrower than HSE06's, which may itself be too wide.", "With spin–orbit coupling a gap in r²SCAN is usually too narrow, so it needn't be nearer the real one than the gap without."], "structure": {"cell": {"a": 5.105, "c": 14.668}, "sites": [["Cd", "3a", 0, 0, 0], ["Pt", "3b", 0, 0, 0.5], ["F", "18f", -0.0114, 0.3019, 0.578]], "relaxed_in": "r²SCAN", "before_relaxation": {"source": "a measured one from the Crystallography Open Database", "space_group": "R-3", "cell": {"a": 5.118, "c": 14.623}, "sites": [["Cd", "3a", 0, 0, 0], ["Pt", "3b", 0, 0, 0.5], ["F", "18f", 0.014, 0.319, 0.571]]}}, "values": {"formation_energy_eV_per_atom": -1.923, "energy_above_hull_meV_per_atom": 0, "cohesive_energy_eV_per_atom": 3.43, "band_gap_eV": 2.83, "gap_is_direct": true, "least_direct_gap_eV": 2.83, "density_g_per_cm3": 6.34, "volume_Å3_per_atom": 13.79, "magnetic_order": "none", "formation_energy_with_spin_orbit_eV_per_atom": -1.941, "band_gap_with_spin_orbit_eV": 2.65, "least_direct_gap_with_spin_orbit_eV": 2.68, "dimensions_of_bonding": 3, "is_polar": false, "nearest_neighbours_Å": {"Pt–F": 1.94, "Cd–F": 2.23}, "neighbours": {"Cd": "6 F at 2.23 Å [CdF₆ octahedron]", "Pt": "6 F at 1.94 Å [PtF₆ octahedron]", "F": "1 Pt at 1.94 Å and 1 Cd at 2.23 Å (Pt–F–Cd 133°)"}, "shortest_distances_of_other_pairs_Å": {"Cd–Pt": 3.83}, "lowest_mixture_of_other_formulas": [{"formula": "PtF4", "space_group": "Fdd2", "share_of_atoms": 0.625, "formation_energy_eV_per_atom": -1.44, "structure_is_from": "the Materials Project"}, {"formula": "CdF2", "space_group": "Fm-3m", "share_of_atoms": 0.375, "formation_energy_eV_per_atom": -2.495, "structure_is_from": "the Materials Project"}], "energy_above_that_mixture_meV_per_atom": -87}, "measured": ["Measured at an unlisted temperature: a = 5.118 Å and c = 14.623 Å (Wilhelm and Hoppe, Zeitschrift für anorganische und allgemeine Chemie 414, 130, 1975; COD 1536607). The relaxed volume is 0.2% smaller. In the measured cell, the relaxed fractional coordinates put every atom within 0.16 Å of its measured place.", "Measured: density 6.28 g/cm³ (LiSbF6 type, powder).", "Measured: volume 13.82 Å³/atom (diffraction)."], "notes_on_the_results": {"notes": ["DFT reaches this structure both by itself and after a learned potential has taken the relaxation's first steps. No distortion of lower symmetry was looked for, except any that an order of spins or orbitals brings, so the crystal may be unstable against one.", "Through its 6 F, Cd shares corners with 6 Pt. Through its 6 F, Pt shares corners with 6 Cd.", "The relaxed crystal is itself among the listed phases, one from the Materials Project, and the Materials Project or the COD lists a sample in its space group.", "No moments survive from a start with parallel spins.", "The band gap is direct, at the zone-boundary point k = (0, 0.5, 1). Here k is in the reciprocal axes of the conventional cell."]}, "run_times": {"relaxation_and_ground_state": ["Our DFT code, r²SCAN single point, 4 runs (8 atoms): from 4 s (4×4×4 k-mesh) to 11 s (432 k-points) on 4 vCPUs, summing to 28 s.", "Our DFT code, r²SCAN relaxation, 2 runs (8 atoms): 8 s (98 k-points, 6 steps) and 8 s (4×4×4 k-mesh, 5 steps) on 4 vCPUs.", "Our DFT code, r²SCAN single point with band energies, 2 runs (8 atoms, 98 k-points): 5 s (bands at 7 k-points) and 7 s (bands at 90 k-points) on 4 vCPUs.", "Our DFT code, r²SCAN+SOC single point with band energies (8 atoms, 4×4×4 k-mesh, bands at 7 k-points): 8 s on 4 vCPUs (AMD EPYC).", "Our DFT code, r²SCAN+SOC single point with band energies (8 atoms, 4×4×4 k-mesh, with a search for the band edges over many further k-points): 5 s on 16 vCPUs (AMD EPYC).", "Together these used 5.6 vCPU-minutes."]}}